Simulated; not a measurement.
{"formula": "Hf2Pd2AlSb", "space_group": "I-42d", "property": "point defect", "of": {"defect": "O on Sb's site"}, "method": {"name": "HSE06 supercell at one k-point, with the atoms held where r²SCAN left them after a search in PBEsol, and corrected for its size", "program": "VASP 6.6.1, with our DFT code for the band gap and the permittivities, our DFT code for the step to the valence-band top, and pydefect 0.10.1 for the correction", "known_error": "Twenty donors' levels were 0.13 eV from measured ones on average, but the eight deeper than 0.1 eV were 0.3 off and the worst 1.2. Any check of this hybrid's levels against measurement, here or in the notes, used r²SCAN's step from the supercell's highest filled level to the valence-band top. None was repeated with the hybrid's own step, which is used here. That step is calculated in our DFT code, and is taken to be the same in VASP."}, "notes": ["Charges from +1 to −3 were calculated, in a supercell of 60 atoms whose images lie 11.7 Å apart. There, at one mean-value k-point, away from Γ, VASP relaxed 23 defect structures with PBEsol, and then, with r²SCAN, the best at each charge that the defect held. A relaxation stops, often at its first step in the second functional, once it is predicted to gain under 4 meV more in the first or 8 meV in the second, and that gain is counted. One that runs out of steps may have up to 50 meV left. The size correction (after Kumagai and Oba) uses a static permittivity of 22 to 23 by axis.", "This method has missed carriers that trap themselves on low-spin Co in its oxides, so it may miss one on Pd here, and a level near a band edge may in truth be deeper.", "Only the nearest neighbours are listed, so longer bonds may be left out.", "The remaining notes are on the crystal's structure and ground state.", "In an intermetallic compound, boride, carbide or silicide of a transition metal, the gap in r²SCAN can be too wide as well as too narrow."], "caution": "Some of these results are doubtful; see the notes after them.", "values": {"host_band_gap_eV": 0.69, "stable_charges": [0, -1], "transition_levels": [{"charges": "0/-1", "above_valence_band_eV": null, "below_conduction_band_eV": null}]}, "structure": {"cell": {"a": 6.245, "c": 12.492}, "sites": [["Hf", "8c", 0, 0, 0.2449], ["Pd", "8d", 0.2425, 0.25, 0.125], ["Al", "4a", 0, 0, 0], ["Sb", "4b", 0, 0, 0.5]], "relaxed_in": "r²SCAN", "starting_structure": "a calculated one from the Open Quantum Materials Database"}, "ground_state": {"method": "r²SCAN", "program": "our DFT code", "energy_above_hull_meV_per_atom": 0, "magnetic_order": "none"}, "notes_on_the_results": {"notes": ["VASP then ran HSE06 on five of the defect's structures and on the perfect cell, with the atoms held. Those are the states that were stable in r²SCAN or might become so, and the hybrid hasn't tested any other charge. The valence-band top is the perfect cell's highest level, moved by HSE06's own step from its k-point to the true top, and the gap of 0.7 eV is HSE06's by our DFT code. These values leave out spin–orbit coupling, which narrows the ground state's gap by 0.02 eV. The step from the perfect cell's highest filled level to the valence-band top is 0.21 eV, by two HSE06 runs in our DFT code on r²SCAN's structures: the perfect supercell at its one k-point, and the crystal's own cell on a k-mesh. Having only one k-point shifts that level, usually downwards through the exact exchange, and counting the step from it cancels that error.", "A carrier that is widely spread in r²SCAN isn't shown to be localised in the hybrid. In so small a cell its exchange with itself and the size correction then make its level too deep, so that isn't settled. In our tests such acceptors came out 0.15 to 0.35 eV deeper than measured.", "As the Fermi level rises through the gap, the defect's charge goes from 0 to −1. (0/−1) isn't settled, and came out 0.33 eV above the valence-band top and 0.36 eV below the conduction-band bottom. No positive state was found to be stable in the gap (though the crossing (+1/0) lies only 0.08 eV inside the valence band).", "Counting from the valence-band top, the study from r²SCAN's energies, in the same gap, has (0/−1) at 0.24 eV.", "At a charge of 0, with one unpaired electron and 60% of the atoms' spin on four Hf and one Pd, it has 3 Hf at 2.01 to 3.22 Å and 1 Pd at 2.31 Å, where Sb had 4 Pd at 2.73 Å and 6 Hf at 3.12 to 3.19 Å (of which 3 Hf are now 3.88 to 4.36 Å away and 3 Pd are now 3.01 to 4.16 Å away), and lies 1.5 Å off the site. At a charge of −1, it has 3 Hf at 2.01 to 3.20 Å and 1 Pd at 2.31 Å, where Sb had 4 Pd at 2.73 Å and 6 Hf at 3.12 to 3.19 Å (of which 3 Hf are now 3.91 to 4.38 Å away and 3 Pd are now 3.04 to 4.21 Å away), and lies 1.6 Å off the site."]}, "run_times": {"this_property": ["Our DFT code, r²SCAN single point (12 atoms, 36 k-points): 18 s on 4 vCPUs (Intel Xeon).", "Our DFT code, HSE06 single point with band energies (12 atoms, 75 k-points, bands at 5 k-points): 4.8 min on 16 vCPUs (Intel Xeon).", "Our DFT code, r²SCAN single point with band energies (12 atoms, 75 k-points, bands at 4 k-points): 27 s on 4 vCPUs (Intel Xeon).", "Our DFT code, r²SCAN DFPT Γ-point phonons, permittivity and Born charges with their ground state (12 atoms, 147 k-points, further k-points of its own for the field's response): 4.9 min on 16 vCPUs (Intel Xeon).", "pydefect, finite-size charge corrections, 29 runs: 2 s each on 4 vCPUs (Intel Xeon), summing to 58 s.", "Our DFT code, HSE06 single point of the perfect supercell for the step to the valence-band top (60 atoms, 1 k-point): 26 s on 16 vCPUs (Intel Xeon).", "Our DFT code, HSE06 single point with band edges for the step to the valence-band top (12 atoms, 100 k-points): 33 s on 16 vCPUs (Intel Xeon).", "Its runs, timed or not, include those on the perfect crystal, and the semilocal search for the defect's structures."]}}